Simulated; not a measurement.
{"formula": "Y2Pd3AuGa4", "space_group": "P-4m2", "property": "orbital make-up of the electronic states", "method": {"name": "r²SCAN, with Löwdin's projections of the states", "program": "our DFT code", "known_error": "In our tests on 61 crystals, our DFT code and VASP agreed within 0.05 eV on a centre and 1 point on a share nine times in ten, but another choice of orbitals often changes a share by 10 to 60% of itself, and typically moves a centre by 0.1 eV, or by 0.3 for an early metal's d and 0.7 for a metal's p."}, "notes": ["Our DFT code projects the states on free atoms' orbitals, made orthogonal by Löwdin's method, and our own script averages over energy, so counts and shares are approximate.", "A shell's centre is the mean energy of the middle 80% of its filled states, over all its element's atoms, and its marks are the means around their 10% and 90% points. Its count includes its share of the bonds, so a formally empty shell has one too.", "Energies are from the Fermi level, and states are counted down to −12 eV, or −17 for Y 4d, Ga 4s and Ga 4p. A shell may have gaps between its marks, so its centre is a mean and needn't be a level. Weight in a distant band can pull a mark far out, and the centre too.", "Densities of states are of both spins, and are converged to about 5%, except beside narrow peaks and in dips. Those at the Fermi level are averaged over about 0.1 eV, so beside a steep edge they take in its tail.", "The rest of the states lies in shells that aren't named, such as most elements' outer s, or in no orbital, as between the atoms. Most metals' empty p shells aren't projected on, so their neighbours' counts and shares take in part of that weight.", "The d shell of Y is wide enough to take in part of the neighbours' states, so its weight in the filled states and at the Fermi level can be too high.", "These states are calculated without spin–orbit coupling, which would split Au 5d."], "structure": {"cell": {"a": 4.22, "c": 10.461}, "sites": [["Y", "2g", 0, 0.5, 0.2573], ["Pd", "1a", 0, 0, 0], ["Pd", "2g", 0, 0.5, 0.6319], ["Au", "1b", 0.5, 0.5, 0], ["Ga", "1c", 0.5, 0.5, 0.5], ["Ga", "1d", 0, 0, 0.5], ["Ga", "2g", 0, 0.5, 0.8632]], "relaxed_in": "r²SCAN", "starting_structure": "a calculated one from the Alexandria database"}, "values": {"filled_shells": {"Y 4d": {"electrons_per_atom": 1.9, "centre_eV": -2.32, "lower_mark_eV": -6.7, "upper_mark_eV": -0.2}, "Pd 4d": {"electrons_per_atom": 9.3, "centre_eV": -3.52, "lower_mark_eV": -5.0, "upper_mark_eV": -2.1}, "Au 5d": {"electrons_per_atom": 9.5, "centre_eV": -5.24, "lower_mark_eV": -6.4, "upper_mark_eV": -3.4}, "Ga 4s": {"electrons_per_atom": 1.2, "centre_eV": -6.8, "lower_mark_eV": -8.9, "upper_mark_eV": -1.8}, "Ga 4p": {"electrons_per_atom": 2.3, "centre_eV": -3.01, "lower_mark_eV": -6.6, "upper_mark_eV": -0.4}}, "states_at_the_fermi_level_per_eV_per_atom": 0.54, "mean_states_per_eV_per_atom_in_ranges_from_the_fermi_level": {"−1.5 to 0 eV": 0.5, "−0.3 to 0 eV": 0.62, "0 to 0.3 eV": 0.49, "0 to 1.5 eV": 0.41}, "shares_at_the_fermi_level_percent": {"Ga 4p": 39, "Y 4d": 33, "Pd 4d": 14, "Ga 4s": 4, "Au 5d": 3, "the rest": 7}, "states_at_the_fermi_level_per_eV_per_atom_of_its_element": {"Y 4d": 0.91, "Pd 4d": 0.25, "Au 5d": 0.15, "Ga 4s": 0.048, "Ga 4p": 0.53}}, "ground_state": {"method": "r²SCAN", "program": "our DFT code", "energy_above_hull_meV_per_atom": 49, "magnetic_order": "none"}, "notes_on_the_results": {"notes": ["Within 1.5 eV of the Fermi level the density of states, per eV and atom and averaged over about 0.1 eV, is highest (0.65) at −0.25 eV. It stays above half of that from −1.43 to +1.08 eV. Within 1.5 eV of the Fermi level it is lowest (0.31) at the lower end of that range."]}, "run_times": {"this_property": ["Our DFT code, r²SCAN single point with density of states (10 atoms, 324 k-points, 1,792-point k-mesh for the density of states): 48 s on 16 vCPUs (AMD EPYC)."]}}